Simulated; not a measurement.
{"formula": "Cu2(PO4)(OH)", "space_group": "P2_1/c", "property": "phonon spectrum", "method": {"name": "harmonic phonons by finite displacements in r²SCAN", "program": "The DFT code for the forces and phonopy 4.13 for the interpolation, with our own scripts for the force constants and sums", "known_error": "In our tests of r²SCAN on magnetic insulators, mostly with a U, the highest optical frequency at Γ, without any longitudinal shift, was typically 1% from the measured one and at worst 35% (17 crystals), and the entropy, which lacks the spins' part, up to 22% too low (4)."}, "notes": ["The force constants are from frozen waves at 8 distinct wavevectors, on a superlattice that is at least 11 Å across.", "The LO–TO splitting is from Born charges and ε∞ found by perturbation theory with PBEsol+U, on the crystal as relaxed in PBEsol+U, with a U of 7 eV on Cu, so the longitudinal modes and the highest frequency are less sure than the rest.", "The optical frequencies at Γ are without the shift of the longitudinal modes.", "The sums over the modes are given whether or not the crystal survives to each temperature, and leave out anharmonicity, thermal expansion and the spins' part.", "An instability between the calculated wavevectors could be missed, as could a weak one to a uniform strain.", "The Debye temperature is that of a Debye spectrum with the same mean frequency, and can lie far from the usual one, which rests on the sound waves.", "The dispersion's lines are in the reciprocal axes of the conventional cell, and run from Γ up to the wave that doubles the primitive cell. A point with * is interpolated, which is least sure for the lowest branches, and can make a real mode imaginary. At ζ = 0 the longitudinal modes have their shift for that direction. Only the lowest and the highest modes are listed, and … stands for the rest.", "Wavevectors q are in the reciprocal axes of the conventional cell.", "The remaining notes are on the crystal's structure and ground state.", "r²SCAN can choose the wrong magnetic order, or give one to a crystal that really has none."], "caution": "The crystal's structure or ground state is in some doubt; see the notes after the results.", "values": {"has_imaginary_modes": false, "highest_frequency_cm-1": 3622, "optical_frequencies_at_gamma_cm-1": [62, 64, 65, 77, 85, 89, 92, 101, 105, 113, 127, 132, 135, 142, 145, 148, 151, 152, 164, 164, 169, 175, 190, 192, 194, 195, 200, 217, 219, 225, 226, 235, 238, 240, 265, 273, 287, 293, 299, 299, 300, 317, 319, 324, 361, 368, 373, 376, 384, 388, 404, 429, 437, 440, 445, 451, 463, 469, 473, 491, 493, 519, 522, 527, 530, 532, 544, 573, 580, 581, 589, 594, 597, 612, 614, 625, 626, 801, 804, 806, 812, 905, 912, 914, 924, 932, 935, 953, 955, 965, 971, 971, 998, 999, 1008, 1035, 1052, 1055, 1057, 1068, 1092, 3615, 3616, 3618, 3621], "highest_longitudinal_frequency_at_gamma_cm-1": 3622, "frequencies_at_zone_boundary_cm-1": {"q = (0, 1/2, 0)": [36, 36, 64, 64, 71, 71, 85, 85, 92, 92, 99, 99, 105, 105, 133, 133, 145, 145, 151, 151, 164, 164, 173, 173, 174, 174, 194, 194, 201, 201, 218, 218, 228, 228, 242, 242, 260, 260, 281, 281, 287, 287, 304, 304, 317, 317, 344, 344, 373, 373, 384, 384, 396, 396, 433, 433, 443, 443, 460, 460, 468, 468, 500, 500, 513, 513, 530, 530, 540, 540, 579, 579, 582, 582, 597, 597, 618, 618, 627, 627, 802, 802, 809, 809, 909, 909, 931, 931, 948, 948, 952, 952, 969, 969, 994, 994, 1004, 1004, 1048, 1048, 1057, 1057, 1079, 1079, 3617, 3617, 3620, 3620], "q = (0, 0, 1/2)": [42, 42, 55, 55, 66, 66, 89, 89, 98, 98, 102, 102, 117, 117, 128, 128, 132, 132, 150, 150, 164, 164, 171, 171, 176, 176, 196, 196, 214, 214, 217, 217, 223, 223, 240, 240, 253, 253, 277, 277, 289, 289, 299, 299, 318, 318, 340, 340, 370, 370, 391, 391, 406, 406, 433, 433, 441, 441, 458, 458, 469, 469, 483, 483, 519, 519, 531, 531, 546, 546, 576, 576, 584, 584, 596, 596, 615, 615, 633, 633, 806, 806, 808, 808, 909, 909, 916, 916, 937, 937, 958, 958, 969, 969, 986, 986, 1021, 1021, 1044, 1044, 1060, 1060, 1087, 1087, 3616, 3616, 3620, 3620], "q = (0, 1/2, 1/2)": [46, 46, 63, 63, 73, 73, 82, 82, 93, 93, 101, 101, 117, 117, 127, 127, 139, 139, 145, 145, 170, 170, 171, 171, 178, 178, 193, 193, 207, 207, 226, 226, 232, 232, 233, 233, 260, 260, 272, 272, 278, 278, 301, 301, 322, 322, 339, 339, 370, 370, 396, 396, 400, 400, 432, 432, 444, 444, 458, 458, 466, 466, 490, 490, 512, 512, 528, 528, 548, 548, 576, 576, 584, 584, 596, 596, 616, 616, 636, 636, 804, 804, 809, 809, 910, 910, 912, 912, 957, 957, 959, 959, 966, 966, 967, 967, 1035, 1035, 1040, 1040, 1070, 1070, 1071, 1071, 3618, 3618, 3619, 3619], "q = (1/2, 0, 1/2)": [46, 46, 71, 71, 84, 84, 95, 95, 102, 102, 106, 106, 138, 138, 152, 152, 154, 154, 161, 161, 163, 163, 166, 166, 180, 180, 188, 188, 215, 215, 221, 221, 228, 228, 246, 246, 252, 252, 266, 266, 283, 283, 300, 300, 317, 317, 349, 349, 373, 373, 394, 394, 409, 409, 432, 432, 438, 438, 453, 453, 484, 484, 496, 496, 511, 511, 526, 526, 537, 537, 575, 575, 584, 584, 606, 606, 614, 614, 627, 627, 807, 807, 810, 810, 909, 909, 916, 916, 934, 934, 960, 960, 964, 964, 979, 979, 1005, 1005, 1014, 1014, 1089, 1089, 1118, 1118, 3615, 3615, 3618, 3618], "q = (1/2, 0, 0)": [47, 53, 59, 74, 75, 80, 91, 101, 103, 104, 115, 119, 123, 129, 143, 150, 151, 154, 159, 162, 167, 174, 177, 178, 189, 190, 192, 198, 201, 202, 210, 216, 235, 242, 244, 245, 255, 258, 262, 276, 276, 279, 286, 287, 311, 321, 338, 353, 384, 389, 400, 404, 406, 408, 427, 432, 437, 443, 448, 450, 476, 485, 487, 491, 509, 515, 526, 530, 539, 540, 572, 574, 582, 584, 603, 605, 620, 620, 624, 628, 802, 806, 813, 813, 906, 910, 911, 920, 932, 936, 951, 961, 962, 966, 978, 979, 1004, 1009, 1015, 1028, 1087, 1093, 1105, 1124, 3615, 3616, 3618, 3619], "q = (1/2, 1/2, 0)": [50, 50, 78, 78, 84, 84, 88, 88, 104, 104, 109, 109, 129, 129, 140, 140, 150, 150, 162, 162, 169, 169, 176, 176, 187, 187, 195, 195, 216, 216, 225, 225, 235, 235, 239, 239, 257, 257, 261, 261, 274, 274, 293, 293, 313, 313, 349, 349, 383, 383, 400, 400, 411, 411, 433, 433, 437, 437, 452, 452, 473, 473, 498, 498, 511, 511, 525, 525, 542, 542, 573, 573, 583, 583, 605, 605, 611, 611, 633, 633, 803, 803, 813, 813, 909, 909, 916, 916, 947, 947, 952, 952, 959, 959, 965, 965, 1011, 1011, 1023, 1023, 1093, 1093, 1111, 1111, 3617, 3617, 3618, 3618], "q = (1/2, 1/2, 1/2)": [60, 60, 73, 73, 77, 77, 100, 100, 102, 102, 110, 110, 135, 135, 145, 145, 151, 151, 155, 155, 165, 165, 171, 171, 186, 186, 187, 187, 214, 214, 222, 222, 236, 236, 241, 241, 260, 260, 261, 261, 276, 276, 298, 298, 320, 320, 347, 347, 373, 373, 396, 396, 408, 408, 430, 430, 440, 440, 453, 453, 482, 482, 500, 500, 511, 511, 531, 531, 534, 534, 576, 576, 583, 583, 600, 600, 622, 622, 624, 624, 806, 806, 811, 811, 912, 912, 920, 920, 951, 951, 952, 952, 960, 960, 964, 964, 1010, 1010, 1015, 1015, 1097, 1097, 1110, 1110, 3616, 3616, 3618, 3618]}, "dispersion_cm-1": {"(ζ, 0, 0)": {"ζ = 0": [0, 0, 0, 62, 64, 65, 77, 85, 91, 92, 101, 105, 113, 127, 132, 142, 142, "…", 1123, 3615, 3616, 3618, 3621], "ζ = 1/4*": [37, 45, 57, 64, 67, 82, 90, 99, 100, 103, 107, 110, 114, 122, 136, "…", 1123, 3615, 3616, 3619, 3620], "ζ = 1/2": [47, 53, 59, 74, 75, 80, 91, 101, 103, 104, 115, 119, 123, 129, 143, "…", 1124, 3615, 3616, 3618, 3619]}, "(0, ζ, 0)": {"ζ = 0": [0, 0, 0, 64, 65, 65, 77, 85, 89, 92, 104, 113, 113, 127, 135, 135, 142, "…", 1092, 3615, 3618, 3621, 3622], "ζ = 1/4*": [19, 35, 41, 55, 68, 73, 80, 84, 88, 94, 101, 104, 110, 123, 132, "…", 1088, 3616, 3618, 3621, 3621], "ζ = 1/2": [36, 36, 64, 64, 71, 71, 85, 85, 92, 92, 99, 99, 105, 105, 133, 133, 145, 145, 151, 151, 165, 165, 173, 173, 174, 174, 194, 194, 201, 201, "…", 1048, 1048, 1057, 1057, 1079, 1079, 3617, 3617, 3620, 3620]}, "(0, 0, ζ)": {"ζ = 0": [0, 0, 0, 62, 64, 65, 77, 85, 89, 92, 101, 105, 113, 127, 132, 140, 142, "…", 1092, 3615, 3618, 3620, 3621], "ζ = 1/4*": [29, 35, 49, 53, 62, 67, 82, 84, 94, 97, 98, 110, 116, 117, 124, "…", 1090, 3615, 3618, 3619, 3621], "ζ = 1/2": [42, 42, 55, 55, 66, 66, 89, 89, 98, 98, 102, 102, 117, 117, 128, 128, 132, 132, 150, 150, 164, 164, 171, 171, 176, 176, 196, 196, 214, 214, "…", 1044, 1044, 1060, 1060, 1087, 1087, 3617, 3617, 3620, 3620]}}, "density_of_states": {"bin_width_cm-1": 200, "percent_of_modes": [26, 23, 21, 5, 15, 7, 0, 0, 0, 0, 0, 0, 0, 0, 0, 0, 0, 0, 4]}, "mean_frequency_cm-1": 578, "mean_frequency_by_element_cm-1": {"Cu": 191, "H": 1706, "P": 626, "O": 498}, "debye_temperature_of_the_mean_frequency_K": 1109, "widest_gap_cm-1": 2489, "branch_groups": [{"branches": 48, "range_cm-1": [0, 361], "kinetic_energy_percent": {"O": 47, "Cu": 44}}, {"branches": 6, "range_cm-1": [368, 411], "kinetic_energy_percent": {"O": 75, "Cu": 19}}, {"branches": 10, "range_cm-1": [427, 502], "kinetic_energy_percent": {"O": 83}}, {"branches": 6, "range_cm-1": [509, 548], "kinetic_energy_percent": {"O": 73, "P": 19}}, {"branches": 10, "range_cm-1": [572, 636], "kinetic_energy_percent": {"O": 80, "P": 14}}, {"branches": 4, "range_cm-1": [800, 817], "kinetic_energy_percent": {"H": 87, "O": 11}}, {"branches": 20, "range_cm-1": [905, 1126], "kinetic_energy_percent": {"O": 57, "P": 24, "H": 19}}, {"branches": 4, "range_cm-1": [3615, 3622], "kinetic_energy_percent": {"H": 94}}], "zero_point_energy_meV_per_atom": 107.5, "vibrational_free_energy_meV_per_atom": {"50 K": 107, "100 K": 106, "200 K": 97, "298 K": 83, "600 K": 8, "1000 K": -143}, "vibrational_entropy_J_per_K_mol_atoms": {"50 K": 1.4, "100 K": 4.7, "200 K": 11.3, "298 K": 17.0, "600 K": 30.2, "1000 K": 41.5}, "isochoric_heat_capacity_J_per_K_mol_atoms": {"50 K": 2.8, "100 K": 6.8, "200 K": 12.5, "298 K": 16.1, "600 K": 21.1, "1000 K": 23.0}, "isochoric_specific_heat_at_298_K_J_per_g_K": 0.606, "mean_on_site_force_constant_N_per_m": {"Cu": 197, "H": 274, "P": 946, "O": 347}, "rms_displacement_along_one_axis_at_298_K_Å": {"Cu": 0.103, "H": 0.164, "P": 0.077, "O": 0.105}, "rms_displacement_along_one_axis_at_0_K_Å": {"Cu": 0.046, "H": 0.132, "P": 0.04, "O": 0.06}, "rms_displacement_by_axis_at_298_K_Å": {"Cu": {"a": 0.099, "b": 0.116, "c": 0.093}, "H": {"a": 0.192, "b": 0.128, "c": 0.186}, "P": {"a": 0.078, "b": 0.082, "c": 0.074}, "O": {"a": 0.109, "b": 0.108, "c": 0.102}}}, "measured": ["Measured on Cu2PHO5 (Pnnm): highest zone-centre phonon 3471 cm⁻¹ (powder, FTIR absorption).", "Measured on Cu2PHO5 (Pnnm): highest zone-centre phonon 3470 cm⁻¹ (powder, FTIR transmission).", "Measured on Cu2PHO5 (Pnnm): standard entropy 167.6 J/(mol K) (powder, 298.15 K, relaxation calorimetry 2-300 K)."], "structure": {"cell": {"a": 5.872, "b": 8.401, "c": 9.928, "beta": 126.01}, "sites": [["Cu", "4e", 0.1197, 0.1247, 0.1382], ["Cu", "4e", 0.2488, 0.5015, 0.9989], ["H", "4e", 0.4091, 0.2097, 0.4225], ["P", "4e", 0.2397, 0.749, 0.2321], ["O", "4e", 0.1023, 0.7262, 0.8225], ["O", "4e", 0.1322, 0.5895, 0.1315], ["O", "4e", 0.1468, 0.6148, 0.6022], ["O", "4e", 0.377, 0.1029, 0.3761], ["O", "4e", 0.4411, 0.2479, 0.1436]], "relaxed_in": "r²SCAN", "starting_structure": "a measured one from the Crystallography Open Database"}, "ground_state": {"method": "r²SCAN", "program": "dft", "energy_above_hull_meV_per_atom": 3, "magnetic_order": "antiferromagnetic"}, "notes_on_the_results": {"notes": ["The zone's boundary is listed only where a wave doubles the cell. The softest mode there has 58% of its kinetic energy on Cu, 31% on O and 11% on P, and moves the atoms mostly along a.", "The forces are those of its calculated antiferromagnetic order at 0 K.", "The remaining notes are on the crystal's structure and ground state.", "The crystal's relaxation began in space group Pnnm with 36 atoms in the primitive cell, and didn't keep that symmetry.", "Without a U, the gap in r²SCAN of a compound with moments on an open d shell can be several times too narrow."]}, "run_times": {"this_property": ["r²SCAN single point, 245 runs (spin-polarised): from 44 s (72 atoms, 32 k-points) to 10 min (144 atoms, 16 k-points) on 16 vCPUs, summing to 15 h.", "PBEsol+U single point, 3 runs (72 atoms, spin-polarised): from 23 s (18 k-points) to 61 s (60 k-points) on 16 vCPUs (Intel Xeon), summing to 2.4 min.", "PBEsol+U search for the lowest filling of the orbitals (72 atoms, 6 k-points, spin-polarised, light settings): 87 s on 16 vCPUs (Intel Xeon).", "PBEsol+U relaxation (72 atoms, 18 k-points, spin-polarised, 7 steps): 32 s on 16 vCPUs (AMD EPYC).", "PBEsol+U single point with band energies, 2 runs (72 atoms, 60 k-points, spin-polarised): 84 s (bands at 59 k-points) and 90 s (bands at 15 k-points) on 16 vCPUs.", "PBEsol+U DFPT permittivity and Born charges with their ground state (72 atoms, 24 k-points, further k-points of its own for the field's response, spin-polarised): 2.6 min on 16 vCPUs (AMD EPYC).", "phonopy, phonon spectrum and thermal properties from given force constants (36 atoms): 32 s on 4 vCPUs (Intel Xeon).", "phonopy, phonon density of states from given force constants (36 atoms): 9 s on 4 vCPUs (Intel Xeon).", "phonopy, phonon dispersion from given force constants (36 atoms): 3 s on 4 vCPUs (Intel Xeon).", "Together these used 237 vCPU-hours."]}}